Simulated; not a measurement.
{"series": "the O 1s line of O that is bonded to two Ga and one Si at an interface, from that of the β-Ga₂O₃ there, by the stack", "what_changes": "the stack, and the atom's own place and strain", "about": "These values are gathered from the members' own records, and the series may have further members that aren't given here. A pair of members is compared in the methods that have both. The methods disagree on it if two put it in opposite orders, each by more than any stated margin, and it's otherwise too close to tell if one is within that margin. Signs are counted likewise. A percentage is null where the mean size is within the margin. Agreement between methods doesn't show that they're right.", "quantities": [{"quantity": "its shift, in eV", "methods_and_checks": ["XPS binding energies by ΔSCF in VASP 6.6.1, with plane waves to 420 eV and PAW potentials, in the screened hybrid HSE06, the meta-GGA r²SCAN and the GGA PBEsol, each self-consistent. A binding energy is the total energy with one core electron taken from one atom, less the ground state's, with the atoms held. The valence electrons relax about the hole. The hole is spherical and has no spin, and the other core electrons are frozen, so there are no multiplets, spin–orbit splittings, satellites or widths. The structures were relaxed beforehand in our DFT code's HSE06. The runs have the one k-point (¼, ¼, ¼). The electron leaves the cell, and the hole's periodic images are removed by this study's own solution of Komsa and Pasquarello's model, with the layers' calculated optical permittivities. That leaves a lone hole at its nearest interface, with the thick layer on each side going on for ever, and with any layer of under 8.5 Å between them as it is. No layer has free carriers. Each binding energy is calculated as a difference from the same line in a gas, and put on an absolute scale by the measured O 1s at 539.9 eV in H₂O (as given in Huang, J. Chem. Theory Comput., 20, 7990, 2024). A shift uses no measured value. The valence edge of β-Ga₂O₃ is its bulk's, at the layer's middle in the clean stack, in each functional's own bands, and a crystal's includes spin–orbit coupling. Its distance from this cell's last filled level is our DFT code's, with r²SCAN's for PBEsol. A measurement from the Fermi level is higher by that level's height over the edge. Against measurements, this study's HSE06 values (r²SCAN's at metals) were off on average by 0.32 eV (28.4%) in 55 shifts of atoms at interfaces or defects (with the right sign in 50 of the 51 of 0.3 eV or more), 0.33 eV (12.1%) in 16 shifts between layers (with the right sign in 16 of the 16 of 0.3 eV or more) and 0.42 eV (42% of a typical shift of 1 eV) in 38 lines counted from another element's or from a metal's Fermi level. Our marks are 25% with nine right signs in ten for each of the first two groups, and 0.5 eV for the third. By those, the first misses. Without GeO₂'s values, whose miss led us to change Ge's PAW file, the first group was 0.29 eV (26.6%) off, and the first misses. 49 more measured values have no calculated one. A measured peak's assignment to a bonding is itself often inferred, and some were measured on another shell, as Ga's and Ge's 3d. Of the shifts in the first two groups, O's 12 were 0.50 eV (32.1%) off. As a test of the frozen core, HSE06's shifts between gas molecules were set against all-electron ΔSCF in PySCF: O 1s was, on average over 15 shifts, 0.02 eV (1%) off. Each value is one atom's, in one small model, and atoms of one bonding differ by a few tenths of an eV in a glass. The core is frozen but for the hole."], "members": [{"member": "O122 in a stack of amorphous SiO₂ on β-Ga₂O₃(-201), 1.1 Å into the β-Ga₂O₃ from interface 2", "note": "In HSE06 the clean stack has filled states on O up to 0.4 eV over the crystal's valence edge, which can take a hole from a defect.", "HSE06": 0.1, "r²SCAN": 0.11, "PBEsol": 0.06}, {"member": "O128 in a stack of amorphous SiO₂ on β-Ga₂O₃(-201), 1.3 Å into the β-Ga₂O₃ from interface 1", "note": "In HSE06 the clean stack has filled states on O up to 0.4 eV over the crystal's valence edge, which can take a hole from a defect.", "HSE06": 0.73, "r²SCAN": 0.74, "PBEsol": 0.69}, {"member": "O141 in a stack of amorphous SiO₂ on β-Ga₂O₃(001), 0.6 Å into the β-Ga₂O₃ from interface 2", "HSE06": 0.34, "r²SCAN": 0.35, "PBEsol": 0.33}, {"member": "O238 in a stack of amorphous SiO₂ on β-Ga₂O₃(001), 0.1 Å into the amorphous SiO₂ from interface 1", "HSE06": 0.76, "r²SCAN": 0.73, "PBEsol": 0.7}, {"member": "O255 in a stack of amorphous SiO₂ on β-Ga₂O₃(010), 0.8 Å into the β-Ga₂O₃ from interface 2", "HSE06": 1.43, "r²SCAN": 1.42, "PBEsol": 1.3}, {"member": "O270 in a stack of amorphous SiO₂ on β-Ga₂O₃(010), 0.4 Å into the amorphous SiO₂ from interface 1", "HSE06": 0.93, "r²SCAN": 0.93, "PBEsol": 0.87}], "agreement": {"margin": 0.1, "all methods": {"on_each_member's_sign": {"agree": 5, "disagree": 0, "too_close_to_tell": 1}, "on_each_pair's_order": {"agree": 14, "disagree": 0, "too_close_to_tell": 1}}, "r²SCAN against HSE06": {"on_each_member's_sign": {"agree": 5, "disagree": 0, "too_close_to_tell": 1}, "on_each_pair's_order": {"agree": 14, "disagree": 0, "too_close_to_tell": 1}, "mean_difference": -0.00167, "mean_absolute_difference_as_percent_of_the_mean_size": 1.6, "mean_absolute_difference_in_changes_between_members_as_percent_of_their_mean_size": 3.2}, "PBEsol against HSE06": {"on_each_member's_sign": {"agree": 5, "disagree": 0, "too_close_to_tell": 1}, "on_each_pair's_order": {"agree": 14, "disagree": 0, "too_close_to_tell": 1}, "mean_difference": -0.0567, "mean_absolute_difference_as_percent_of_the_mean_size": 7.9, "mean_absolute_difference_in_changes_between_members_as_percent_of_their_mean_size": 8.0}}}]}